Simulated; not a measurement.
{"formula": "Ca3NBr3", "space_group": "P2_1/m", "property": "electric field gradients and quadrupole couplings", "method": {"name": "r²SCAN+rVV10", "program": "dft", "known_error": "In our tests on 74 crystals, 83 quadrupole couplings of various elements lay typically 10% from the measured ones, and within 25% four times in five, though small ones can be far off."}, "notes": ["The gradients are for atoms at rest. Vzz is the tensor's principal value of largest size. A coupling is the size of eQVzz/h, for the isotope's tabulated quadrupole moment Q (Stone, IAEA, INDC(NDS)-0833, 2021). A site's number counts its element's sites in the structure's order.", "The remaining notes are on the crystal's structure and ground state.", "The gap in r²SCAN+rVV10 is typically 20 to 30% too narrow, by our tests."], "caution": "Some of these results are doubtful; see the notes after them.", "structure": {"cell": {"a": 8.034, "b": 3.838, "c": 11.034, "beta": 92.66}, "sites": [["Ca", "2e", 0.0847, 0.25, 0.3972], ["Ca", "2e", 0.1247, 0.25, 0.8428], ["Ca", "2e", 0.6795, 0.25, 0.3749], ["N", "2e", 0.1209, 0.25, 0.6218], ["Br", "2e", 0.1334, 0.25, 0.1266], ["Br", "2e", 0.6214, 0.25, 0.6305], ["Br", "2e", 0.6197, 0.25, 0.1206]], "relaxed_in": "r²SCAN+rVV10", "starting_structure": "a calculated one from the Alexandria database"}, "values": {"sites": {"Ca1": {"Vzz_1e21_V_per_m2": 1.69, "asymmetry": 0.43, "isotope": "43Ca", "quadrupole_coupling_size_MHz": 1.67, "highest_NQR_line_MHz": 0.35}, "Ca2": {"Vzz_1e21_V_per_m2": -1.15, "asymmetry": 0.93, "isotope": "43Ca", "quadrupole_coupling_size_MHz": 1.13, "highest_NQR_line_MHz": 0.22}, "Ca3": {"Vzz_1e21_V_per_m2": -1.59, "asymmetry": 0.1, "isotope": "43Ca", "quadrupole_coupling_size_MHz": 1.57, "highest_NQR_line_MHz": 0.336}, "N": {"Vzz_1e21_V_per_m2": -0.56, "asymmetry": 0.26, "isotope": "14N", "quadrupole_coupling_size_MHz": 0.275, "highest_NQR_line_MHz": 0.224}, "Br1": {"Vzz_1e21_V_per_m2": 7.33, "asymmetry": 0.37, "Vzz_axis": "at 66° to its shortest bond (to Ca)", "isotope": "79Br", "quadrupole_coupling_size_MHz": 54.7, "highest_NQR_line_MHz": 28.0}, "Br2": {"Vzz_1e21_V_per_m2": 7.55, "asymmetry": 0.79, "Vzz_axis": "at 66° to its shortest bond (to Ca)", "isotope": "79Br", "quadrupole_coupling_size_MHz": 56.4, "highest_NQR_line_MHz": 31.0}, "Br3": {"Vzz_1e21_V_per_m2": 4.7, "asymmetry": 0.23, "Vzz_axis": "at 47° to its shortest bond (to Ca)", "isotope": "79Br", "quadrupole_coupling_size_MHz": 35.1, "highest_NQR_line_MHz": 17.7}}}, "ground_state": {"method": "r²SCAN+rVV10", "program": "dft", "energy_above_hull_meV_per_atom": 22, "magnetic_order": "none"}, "notes_on_the_results": {"notes": ["By Löwdin's projections, Br1's p orbital along the axis of Vzz holds 1.79 electrons, and the two across it 1.83 each on average; Br2's p orbital along the axis of Vzz holds 1.78 electrons, and the two across it 1.84 each on average; Br3's p orbital along the axis of Vzz holds 1.79 electrons, and the two across it 1.82 each on average. These counts move charge from anions to cations, so they compare only between sites with like neighbours, and to about 0.03 electron. In our tests an imbalance of under 0.2 electron followed the gradient poorly.", "Where the asymmetry is near 1, Vzz's sign and axis say little."]}, "run_times": {"this_property": ["r²SCAN+rVV10 single point with electric field gradients (14 atoms, 120 k-points): 6 s on 16 vCPUs (AMD EPYC).", "r²SCAN+rVV10 single point (14 atoms, 120 k-points): 12 s on 16 vCPUs (Intel Xeon).", "Together these used 4.8 vCPU-minutes."]}}